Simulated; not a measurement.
{"formula": "Sr3YRhO6", "space_group": "R-3c", "property": "electronic permittivity and Born charges", "method": {"name": "HSE06 perturbation theory, with the ions held, on the structure from r²SCAN", "program": "dft", "known_error": "In our tests of HSE06 on 19 crystals without moments, the electronic permittivity was typically 2% from the measured one, and at worst 35% too low."}, "notes": ["The indices and the reflectance, at normal incidence, hold well below the gap and above the vibrations, and the polarisability is by Clausius and Mossotti's relation. A single permittivity is a mean over directions, and the single index and the reflectance follow from the mean electronic permittivity. The principal indices are listed lowest first, and the birefringence is their spread.", "Tensors have x along a and y in the plane of a and b, and a Born tensor is that of the atom at its site's listed position, with a row for each direction of the field.", "The structure's stability wasn't tested in HSE06.", "The remaining notes are on the crystal's structure and ground state.", "In our tests on compounds of Rh, Ir, Pd, Pt or Au with oxygen or a halogen, the gap in r²SCAN was typically 30 to 50% narrower than HSE06's, which may itself be too wide."], "values": {"electronic_permittivity": 4.1, "refractive_index": 2.03, "principal_refractive_indices": [1.972, 1.972, 2.13], "birefringence": 0.158, "reflectance_below_the_gap": 0.115, "electronic_polarisability_Å3_per_formula_unit": 19.0, "electronic_permittivity_tensor": [[3.89, 0, 0], [0, 3.89, 0], [0, 0, 4.54]], "born_charges_e": [{"site": "Sr", "mean": 2.62, "tensor": [[2.65, 0, 0], [0, 2.88, 0.36], [0, 0.27, 2.33]]}, {"site": "Y", "mean": 3.5, "tensor": [[2.32, 0, 0], [0, 2.32, 0], [0, 0, 5.86]]}, {"site": "Rh", "mean": 1.6, "tensor": [[1.45, -0.02, 0], [0.02, 1.45, 0], [0, 0, 1.91]]}, {"site": "O", "mean": -2.16, "tensor": [[-1.71, 0.41, -0.17], [0.33, -2.31, 0.35], [-0.22, 0.4, -2.46]]}]}, "structure": {"cell": {"a": 9.775, "c": 11.335}, "sites": [["Sr", "18e", 0.3696, 0, 0.25], ["Y", "6a", 0, 0, 0.25], ["Rh", "6b", 0, 0, 0], ["O", "36f", 0.0226, 0.179, 0.3877]], "relaxed_in": "r²SCAN", "starting_structure": "a calculated one from the Materials Project"}, "ground_state": {"method": "r²SCAN", "program": "dft", "energy_above_hull_meV_per_atom": 0, "magnetic_order": "none"}, "run_times": {"this_property": ["HSE06 single point (22 atoms, 3×3×3 k-mesh): 17 s on 16 vCPUs (AMD EPYC).", "HSE06 DFPT permittivity and Born charges with their ground state (22 atoms, 3×3×3 k-mesh): 3.6 min on 32 vCPUs (AMD EPYC).", "Together these used 2.0 vCPU-hours."]}}